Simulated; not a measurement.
{"formula": "Ba3Mg4Ag2", "space_group": "C2/m", "property": "optical response and colour of a metal", "method": {"name": "r²SCAN", "program": "dft", "known_error": "In our tests on 21 metals, its reflectance near 633 nm missed the measured one by 4 percentage points in the median, but by 19 to 28 in copper, TiN and AuAl₂, and in an earlier test by 38 in VN."}, "notes": ["The spectrum is that of independent particles, without local fields or spin–orbit coupling. The free electrons' damping isn't calculated, but taken as 0.1 eV. The transitions between bands are smeared by 0.1 eV, and their lifetimes, which would smooth peaks and dips, are left out.", "A reflectance is a flat surface's at normal incidence, and the colour is that of its mirror reflection in daylight. They and ε are means over polarisations. The film is free-standing and has that mean ε, and the sunlight is AM1.5G. The sphere is far smaller than the wavelength, and a value for a range is a mean over photon energy.", "r²SCAN puts the filled d bands of Ag too high, so any transitions from them begin too low, in a true metal by some tenths of an eV.", "The lowest plasmon is taken as the first energy at which ε₁ rises through zero with an ε₂ under 2, or under 5 if that zero is sharp. The strongest peak of energy loss can lie far higher. Over 8 eV ε₁ often grazes zero, so the plasmon can be many eV wide, and another zero could have counted. Its energy hasn't been tested against measurement."], "values": {"unscreened_plasma_energy_of_free_electrons_eV": 2.9, "least_unscreened_plasma_energy_over_polarisations_eV": 2.38, "polarisation_of_plasmon_and_onset": "in the direction in which the crystal conducts best", "lowest_plasmon_eV": 8.12, "interband_onset_eV": null, "reflectance_percent": {"450 nm": 53, "550 nm": 63, "633 nm": 67, "650 nm": 67}, "permittivity_at_633_nm": {"ε1": -9.9, "ε2": 11}, "interband_ε2": {"0.5 eV": 68, "0.75 eV": 38, "1 eV": 29, "1.25 eV": 25, "1.5 eV": 18, "2 eV": 10, "3 eV": 5.6, "5 eV": 2.3}, "plasmonic_quality_−ε1/ε2_at_633_nm": 0.91, "colour_CIELAB": {"L*": 84, "a*": 0, "b*": 8, "C*": 8}, "sunlight_absorbed_by_an_opaque_piece_percent": 34, "daylight_through_a_10_nm_film_percent": 42, "width_of_hyperbolic_range_eV": 0.0, "absorption_of_a_small_sphere_in_water_um2_per_um3": {"400 to 700 nm": 35, "700 to 1350 nm": 6.0}, "mean_interband_ε2_from_800_to_2500_nm": 32}, "structure": {"cell": {"a": 11.9, "b": 5.351, "c": 9.763, "beta": 101.74}, "sites": [["Ba", "2a", 0, 0, 0], ["Ba", "4i", 0.3859, 0, 0.3041], ["Mg", "4i", 0.1218, 0, 0.4284], ["Mg", "4i", 0.2864, 0, 0.917], ["Ag", "4i", 0.3201, 0, 0.6477]], "relaxed_in": "r²SCAN", "starting_structure": "a calculated one from the Alexandria database"}, "ground_state": {"method": "r²SCAN", "program": "dft", "energy_above_hull_meV_per_atom": 84, "magnetic_order": "none"}, "notes_on_the_results": {"notes": ["The free electrons' plasma energy is 2.90 eV (3.3 along b, 3.0 perpendicular to the ab plane and 2.4 along a). The plasmon is given for light polarised in the direction in which the crystal conducts best. With the transitions between bands, the lowest plasmon lies at 8.12 eV, where that polarisation's ε₁ rises through zero and ε₂, with the free electrons' part, is 0.67.", "For light polarised in the direction in which the crystal conducts best, the ε₂ of the transitions between bands is already over 1 at 0.3 eV, the lowest energy that is looked at, so no onset is given. A clear window, in which it stays under 1 just above the plasmon, is looked for only where the plasmon lies under 5 eV.", "At 633 nm, depending on the polarisation, the reflectance runs from 66 to 69%, a contrast of 3 points.", "Between 0.5 and 5 eV, a small sphere of it in water absorbs with its most prominent peak at 4.29 eV, where its cross-section for each volume is 133 μm² per μm³ and ε is −2.3 + 2.8i for the polarisation that absorbs most. The sphere's plasmon needs ε₁ near −3.5 and a small ε₂.", "From 7.91 eV to 8 eV, the highest that is looked at, ε₁ is negative for one polarisation and positive for another. But to count as hyperbolic it has to be larger in size than ε₂ in both, and no such range is 0.05 eV wide. Within that stretch it comes nearest at 7.99 eV, where ε is −0.08 + 0.64i along b and 0.01 + 0.78i nearly perpendicular to the ab plane."]}, "run_times": {"this_property": ["r²SCAN single point with independent-particle optics (9 atoms, 200 k-points, 100-point k-mesh for the optics, 151 bands, k·p interpolation between the k-points): 2.7 min on 4 vCPUs (AMD EPYC)."]}}